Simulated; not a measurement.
{"formula": "Na3Ba3SbAs2", "space_group": "P-62m", "property": "effective masses", "method": {"name": "r²SCAN+rVV10 without spin–orbit coupling or phonons, as the bare bands' conductivity masses, averaged over each edge's carriers at 300 K", "program": "The DFT code and BoltzTraP2 26.3.1", "known_error": "In our tests against HSE06 with spin–orbit coupling, r²SCAN's mean masses were 8% off for the electrons of 12 semiconductors and 13% off for the holes of nine, which were mostly too light."}, "notes": ["A carrier's mass is the harmonic mean over directions.", "The distance to the next band is the least at one k-point, among the states within 0.1 eV of the edge.", "Spin–orbit coupling on its heavy atoms can change the masses markedly.", "The remaining notes are on the crystal's structure and ground state.", "The gap in r²SCAN+rVV10 is typically 20 to 30% too narrow, by our tests."], "structure": {"cell": {"a": 8.175, "c": 4.862}, "sites": [["Na", "3f", 0.2481, 0, 0], ["Ba", "3g", 0.5704, 0, 0.5], ["Sb", "1b", 0, 0, 0.5], ["As", "2c", "1/3", "2/3", 0]], "relaxed_in": "r²SCAN+rVV10", "starting_structure": "a calculated one from the Open Quantum Materials Database"}, "values": {"electron_mass_mₑ": 0.4, "electron_masses_by_direction_mₑ": {"in the ab plane": 0.87, "along c": 0.19}, "electron_density_of_states_mass_mₑ": 0.49, "effective_density_of_conduction_states_at_300_K_per_cm3": 8.5e+18, "conduction_bottom_at": "Γ", "distance_to_the_next_conduction_band_eV": 0.4, "hole_mass_mₑ": 0.41, "hole_masses_by_direction_mₑ": {"in the ab plane": 0.9, "along c": 0.2}, "hole_density_of_states_mass_mₑ": 0.49, "effective_density_of_valence_states_at_300_K_per_cm3": 8.7e+18, "valence_top_at": "Γ", "distance_to_the_next_valence_band_eV": 0.14}, "ground_state": {"method": "r²SCAN+rVV10", "program": "dft", "energy_above_hull_meV_per_atom": 1, "magnetic_order": "none"}, "run_times": {"this_property": ["r²SCAN+rVV10 single point with band energies, 3 runs (9 atoms, 45 k-points): from 18 s (bands at 25 k-points) to 35 s (bands at 54 k-points) on 4 vCPUs (Intel Xeon), summing to 86 s.", "r²SCAN+rVV10 single point with band energies, 3 runs (9 atoms, 45 k-points): from 6 s (bands at 62 k-points) to 38 s (bands at 320 k-points) on 16 vCPUs (Intel Xeon), summing to 67 s.", "BoltzTraP2, band interpolation and Boltzmann transport (9 atoms, 6 bands, 171 irreducible k-points): 13 s on 4 vCPUs (AMD EPYC).", "Together these used 24 vCPU-minutes."]}}